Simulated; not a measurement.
{"formula": "Ca2Pd3Sb", "space_group": "R-3m", "property": "Bader charges", "method": {"name": "r²SCAN, with Bader's analysis of the density", "program": "our DFT code", "known_error": "In our tests on over 100 crystals, our DFT code's and VASP's mean charges of an element differed by 0.01 e in the median, and by about 0.3 e at most, in perchlorates, where our DFT code's match a calculation with all the electrons."}, "notes": ["A Bader charge is not an oxidation state: in a salt it's usually smaller, and in an alloy it also counts how the atoms share the space.", "Our own script averages the atoms' charges, and gives any maximum of the density on a bond between two like atoms of a non-metal or metalloid to those atoms.", "Electrons between the atoms, as in an electride, count as an atom's unless the density has a maximum there.", "The values leave out spin–orbit coupling."], "values": {"mean_charges_e": {"Ca": 1.37, "Pd": -0.81, "Sb": -0.31}, "mean_basin_volumes_Å3": {"Ca": 14.0, "Pd": 22.8, "Sb": 24.9}}, "structure": {"cell": {"a": 5.669, "c": 13.074}, "sites": [["Ca", "6c", 0, 0, 0.3746], ["Pd", "9d", 0.5, 0, 0.5], ["Sb", "3a", 0, 0, 0]], "relaxed_in": "r²SCAN", "starting_structure": "a calculated one from the Alexandria database"}, "ground_state": {"method": "r²SCAN", "program": "our DFT code", "energy_above_hull_meV_per_atom": 39, "magnetic_order": "none"}, "run_times": {"this_property": ["Our DFT code, r²SCAN single point with Bader charges (6 atoms, 9×9×9 k-mesh): 20 s on 4 vCPUs (Intel Xeon)."]}}